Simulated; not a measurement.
{"formula": "Rb2KAlF6", "space_group": "Fm-3m", "property": "spin–orbit splittings at the band edges", "method": {"name": "r²SCAN with spin–orbit coupling", "program": "dft", "known_error": "In our tests on 11 semiconductors with no atom heavier than tellurium, r²SCAN's split-off energies were typically 5% under the measured ones (in Carrier and Wei, arXiv:cond-mat/0403409), while its gaps are usually too narrow, and its spin splittings have had only one test against measurement (Sakano et al., arXiv:1205.3005)."}, "notes": ["The bands, and so the gap, were made self-consistent with spin–orbit coupling, with no atom moved.", "The crystal has an inversion, which with time reversal keeps every level twofold, so no band's spins are split.", "The remaining notes are on the crystal's structure and ground state.", "The gap of a halide in r²SCAN is typically 25 to 35% too narrow, by our tests."], "structure": {"cell": {"a": 8.654}, "sites": [["Rb", "8c", 0.25, 0.25, 0.25], ["K", "4a", 0, 0, 0], ["Al", "4b", 0.5, 0.5, 0.5], ["F", "24e", 0.2902, 0, 0]], "relaxed_in": "r²SCAN", "starting_structure": "a calculated one from the Materials Project"}, "values": {"r²SCAN_gap_without_the_coupling_eV": 7.62, "r²SCAN_gap_with_the_coupling_eV": 7.61, "valence_top_at": "Γ", "conduction_bottom_at": "Γ", "valence_split_off_energy_eV": 0.032, "valence_spin_splitting_meV": 0, "valence_spin_splitting_coefficient_α_eV_Å": 0, "conduction_spin_splitting_meV": 0, "conduction_spin_splitting_coefficient_α_eV_Å": 0}, "ground_state": {"method": "r²SCAN", "program": "dft", "energy_above_hull_meV_per_atom": 0, "magnetic_order": "none"}, "notes_on_the_results": {"notes": ["Without the coupling, the valence edge at Γ is a threefold level. With it, the edge there is fourfold, counting spins, and a twofold level lies 32 meV lower, which is the split-off energy.", "Without the coupling, the conduction edge isn't a threefold level that lies clear of the other bands, so it gets no split-off energy."]}, "run_times": {"this_property": ["r²SCAN+SOC single point with band energies (10 atoms, 4×4×4 k-mesh, with a search for the band edges over many further k-points): 5 s on 16 vCPUs (AMD EPYC)."]}}